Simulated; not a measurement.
{"formula": "GeO2", "space_group": "Pbcn", "property": "band gap", "method": {"name": "HSE06, without phonons or spin–orbit coupling, but for the values that name the coupling", "program": "dft", "known_error": "In our tests on 31 oxides and halides of Zn, Cd, Ga, In, Ge, Sn or Sb, HSE06's gap was nearly always narrower than the measured one, by 0.55 eV on average."}, "values": {"band_gap_eV": 3.98, "gap_type": "direct", "valence_top_at": "Γ", "conduction_bottom_at": "Γ", "least_direct_gap_eV": 3.98, "band_gap_with_spin_orbit_eV": 3.98}, "measured": ["Measured on GeO2 (rutile, P42/mnm): band gap 4.68 eV.", "Measured on GeO2 (rutile, P42/mnm): band gap 4.68 eV (10 K, optical absorption)."], "structure": {"cell": {"a": 4.311, "b": 5.326, "c": 4.771}, "sites": [["Ge", "4c", 0, 0.1578, 0.25], ["O", "8d", 0.2319, 0.1133, 0.5793]], "relaxed_in": "r²SCAN", "starting_structure": "a calculated one from the Materials Project"}, "ground_state": {"method": "r²SCAN", "program": "dft", "energy_above_hull_meV_per_atom": 36, "band_gap_eV": 2.81, "magnetic_order": "none"}, "notes_on_the_results": {"notes": ["Spin–orbit coupling doesn't change the gap in r²SCAN on this structure, and so is taken not to change HSE06's.", "The remaining notes are on the crystal's structure and ground state.", "The crystal lies 36 meV per atom above another structure of this formula, one from the Materials Project in space group P4_2/mnm."]}, "run_times": {"this_property": ["HSE06 single point (12 atoms, 108 k-points): 23 s on 16 vCPUs (Intel Xeon).", "r²SCAN+SOC single point with band energies (12 atoms, 96 k-points, with a search for the band edges): 81 s on 16 vCPUs (AMD EPYC).", "Together these used 28 vCPU-minutes.", "Of these, the runs added for a study of the band edges with spin–orbit coupling used 22 vCPU-minutes."]}}